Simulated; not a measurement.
{"formula": "HgCd3F8", "space_group": "Pm-3m", "property": "refractive index and optical absorption", "method": {"name": "r²SCAN by independent particles, moved to HSE06's gap, without excitons, local fields, phonons or spin–orbit coupling", "program": "dft", "known_error": "In our tests on 54 crystals with direct gaps over 1.2 eV, it missed the refractive index measured below the gap by 3% on average, while Abbe numbers were about a quarter too high, and absorption near the edge was often only half the measured."}, "notes": ["If p, d or f levels of Hg form a band edge, spin–orbit coupling mixes them, which can brighten a weak or forbidden transition, though not one that parity forbids.", "The onsets rest on HSE06's gap, which is too narrow in such halides, and leave out excitons, which lower a real edge and so take back part of that error. In our tests on five, that gap lay from 1.5 eV under the measured edge of absorption to 0.3 above it.", "The remaining notes are on the crystal's structure and ground state.", "The gap of a halide in r²SCAN is typically 25 to 35% too narrow, by our tests.", "With spin–orbit coupling a gap in r²SCAN is usually too narrow, so it needn't be nearer the real one than the gap without."], "caution": "Some of these results are doubtful; see the notes after them.", "structure": {"cell": {"a": 5.429}, "sites": [["Hg", "1a", 0, 0, 0], ["Cd", "3c", 0, 0.5, 0.5], ["F", "8g", 0.2539, 0.2539, 0.2539]], "relaxed_in": "r²SCAN", "starting_structure": "a calculated one from the Alexandria database"}, "values": {"refractive_index_at_long_wavelengths": 1.64, "electronic_permittivity": 2.67, "refractive_index_at_589_nm": 1.65, "abbe_number": 51, "onset_of_direct_absorption_at_1_per_μm_eV": 5.17, "onset_above_band_gap_eV": 0.98, "onset_of_direct_absorption_at_10_per_μm_eV": 5.73, "direct_absorption_at_589_nm_per_μm": 0, "efficiency_of_an_ideal_solar_cell_0.5_μm_thick_by_direct_absorption_percent": 0.0}, "ground_state": {"method": "r²SCAN", "program": "dft", "energy_above_hull_meV_per_atom": 2, "magnetic_order": "none"}, "notes_on_the_results": {"notes": ["Every transition is moved up by 1.40 eV, which makes the least direct gap 4.31 eV, as in HSE06. The band gap in HSE06 is 4.19 eV, and without phonons nothing is absorbed between the two.", "The transition across r²SCAN's least direct gap, at Γ, is forbidden or nearly so: its Kane energy 2|p|²/m is under 0.01 eV. The first transition at that point whose mean Kane energy is 1 eV or more lies 1.25 eV higher.", "Direct absorption that is under 1 per μm, but can still matter in a thick piece, begins at the least direct gap of 4.31 eV.", "Up to 11 eV, the mean ε₂, smoothed by 0.1 eV, has peaks of 1.4 at 6.7 eV, 1.6 at 8.1 eV and 1.3 at 10.1 eV.", "Spin–orbit coupling, which is left out, narrows the least direct gap by 0.28 eV, and may move the onsets by as much."]}, "run_times": {"this_property": ["HSE06 single point with band energies (12 atoms, 54 k-points, bands at 2 k-points): 21 s on 16 vCPUs (Intel Xeon).", "r²SCAN single point with independent-particle optics (12 atoms, 5×5×5 k-mesh, 104 bands, k·p interpolation between the k-points): 45 s on 4 vCPUs (Intel Xeon).", "r²SCAN single point with independent-particle optics (12 atoms, 5×5×5 k-mesh, 1 k-point for the optics, 20 empty bands): 12 s on 4 vCPUs (Intel Xeon).", "Together these used 9.4 vCPU-minutes."]}}